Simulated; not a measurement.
{"formula": "MnO", "space_group": "Fm-3m", "property": "the optical frequencies, with the atoms that move in each", "method": {"name": "lattice dynamics at Γ, starting from the crystal as relaxed in RPBE", "program": "our DFT code", "run_in": "RPBE", "as_run": ["Our DFT code calculated the vibrations at Γ by perturbation theory in RPBE, for the relaxed crystal, in its magnetic order and averaged over that order's domains."], "in_general": "The harmonic frequencies at the zone centre of the primitive cell are calculated in the ground state's own method and magnetic order, for a metal or an insulator. They leave out the longitudinal shift, anharmonicity and the rest of the zone, so they can't show that a crystal is stable. Against 15 or more crystals' measurements, r²SCAN's and HSE06's highest frequency was typically 2 or 3% off, more if soft. Our DFT code gives the force constants, or VASP the forces on displaced atoms, from which our own scripts take them. The scripts impose the crystal's symmetry and the acoustic sum rule, and find the modes."}, "notes": ["Our DFT code calculated the vibrations at Γ by perturbation theory in RPBE, for the relaxed crystal, in its magnetic order and averaged over that order's domains."], "values": {"lowest_optical_vibration_at_Γ_in_cm⁻¹": 159, "highest_vibration_at_Γ_without_the_longitudinal_shift_in_cm⁻¹": 159}, "structure": {"cell": {"a": 4.489}, "sites": [["Mn", "4a", 0, 0, 0], ["O", "4b", 0.5, 0.5, 0.5]], "relaxed_in": "RPBE", "starting_structure": "a measured one from the Crystallography Open Database"}, "notes_on_the_results": {"notes": ["Optical vibrations at Γ in cm⁻¹: 159 (×3). Its kinetic energy is 77% O and 23% Mn. In a polar crystal these are the transverse frequencies.", "Each element's frequency in cm⁻¹, if one of its atoms moved in every primitive cell, all in step, with the other atoms held, as a root mean square over sites and directions: Mn 76 and O 140. That leaves out the forces between an atom and its own copies, the nearest 3.2 Å away, so an atom that moved alone could be far faster. The root mean square of all the frequencies at Γ, with the three acoustic ones as zero, is 113 cm⁻¹."]}, "run_times": {"this_calculation": ["Our DFT code, RPBE DFPT Γ-point phonons with their ground state (4 atoms, 500 k-points, spin-polarised): 11 s on 16 vCPUs (Intel Xeon)."]}}